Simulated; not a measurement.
{"material": "amorphous La₀.₇Sc₀.₃O₁.₅ on InGaAs₂", "family": "amorphous insulators on silicon, germanium and other cubic channels", "design": {"channel": "InGaAs2", "host": "La", "guest": "Sc", "share": 0.3, "nitrogen": 0}, "what": "one periodic stack of amorphous La₀.₇Sc₀.₃O₁.₅ and InGaAs₂(001), with two interfaces", "formula": "Ga24In24La35Sc15As40O87", "method": "A stack is periodic, with two abrupt interfaces on InGaAs₂(001), and has no native oxide, interlayer, hydrogen or fixed charge. Both of the channel's faces end in Ga and In. The insulator has just enough extra anions to take the electrons of the faces' cut bonds. The channel is an unstrained, ordered cell of eight atoms, and not a random alloy. The insulator was melted and quenched between the faces by the learned potential PET-MAD, with every mass set to 25 u, under restraints that keep the channel whole, its back bonds free of anions, the anions apart and the film unpolarised. Then r²SCAN relaxed it for up to about eight steps at one k-point, with the channel's inner planes held, and lined up the two sides by the potentials at their atoms. The insulator's edges are medians over 6 cells of the glass alone, which PET-MAD quenched and r²SCAN relaxed. They are from PBE0 with 1/ε∞ of exact exchange, in one snapshot of PET-MAD's zero-point and 300 K vibrations. The channel's edges are HSE06's at r²SCAN's lattice, with the valence edge raised as spin–orbit coupling raises r²SCAN's. The code is our DFT code, but for the channel's lattice and spin–orbit shift and the glass's ε∞, which are VASP's.", "check_against_measurements": {"summary": "This method failed its check, against internal photoemission from one group on 12 channels and photoemission from seven groups on silicon. Between channels, a change in the insulator's conduction edge over the channel's valence edge was 0.68 eV off (root mean square), where 0.5 was allowed and predicting no change gives 0.70. A change of insulator was 0.69 eV off for electrons, against 0.64, and 0.87 for holes, against 0.92. Without silica, both were about twice as far off as predicting no change. Against internal photoemission, the conduction edges of insulators other than silica lay 0.5 eV too low on silicon, on average, and 0.5 eV too high on germanium. Barriers for holes were 0.7 eV too high on average, and Al₂O₃'s and HfO₂'s on silicon 0.9 to 2.3 eV too high. Nine of the alloy channels weren't compared, SiGe among them. The channel's gap, which the barrier for electrons subtracts, is unchecked, as are the density, the permittivity and the bonds.", "properties": {}}, "caveats": ["The potential feels no long-range field, and it sets where the ions near the interface end up, and so the interface's dipole. Melting eight pairs again in r²SCAN moved their mean barriers by up to 0.7 eV, and the standard errors leave that out.", "A stack has a gap if r²SCAN gives it over 0.3 eV at its one k-point. The others are averaged in, and the mean is unsound if they are the majority.", "By our own rule, a cell is partly crystallised if its cations' strongest Bragg peak is over half a perfect crystal's. Glassy ones have 0.15 to 0.4 of it, and some lie between.", "The hybrid's gaps of these glasses can miss those of real films by about 2 eV either way. Silica's is 9.9 eV against a measured 8.9 (Afanas'ev and Stesmans, 2000)."], "this_stack": {"electron_barrier_ev": 2.429, "hole_barrier_ev": 2.224, "r2scan_gap_at_one_k_point_ev": 1.381}, "mean_of_all_stacks": {"electron_barrier_ev": 2.641, "hole_barrier_ev": 2.011, "percent_with_a_gap": 100.0}, "partly_crystallised": false, "strongest_bragg_peak_of_the_cations": 0.298, "mean_atom_of_the_channel_faces": {"bonds_to_insulator_anions": 2.062, "bonds_to_insulator_cations": 0.125, "bonds_along_the_face": 0.0, "share_with_under_four_bonds": 0.062}, "largest_force_left_ev_angstrom": 0.179, "quench_ps": 14.1, "structure_from_learned_potential": {"lattice_angstrom": [[11.782, 0.0, 0.0], [0.0, 11.782, 0.0], [0.0, 0.0, 32.866]], "sites_fractional": [["Ga", 0.9802, 0.0478, 0.4777], ["In", 0.2106, 0.195, 0.439], ["Ga", 0.9886, 0.4808, 0.4474], ["In", 0.2561, 0.7853, 0.442], ["Ga", 0.4953, 0.9733, 0.4447], ["In", 0.7671, 0.2897, 0.4484], ["Ga", 0.4778, 0.5446, 0.4465], ["In", 0.7267, 0.7202, 0.454], ["As", 0.1132, 0.3664, 0.4038], ["As", 0.3877, 0.1147, 0.403], ["As", 0.0949, 0.8929, 0.4065], ["As", 0.3693, 0.6415, 0.3974], ["As", 0.599, 0.3875, 0.408], ["As", 0.8846, 0.1295, 0.4117], ["As", 0.6248, 0.8624, 0.403], ["As", 0.8835, 0.6228, 0.4063], ["Ga", 0.9948, 0.2442, 0.3589], ["In", 0.242, 0.9901, 0.358], ["Ga", 0.0028, 0.753, 0.3605], ["In", 0.2458, 0.4954, 0.3574], ["Ga", 0.5007, 0.2529, 0.3598], ["In", 0.7553, 0.0022, 0.3611], ["Ga", 0.5042, 0.7525, 0.3563], ["In", 0.7471, 0.5001, 0.36], ["As", 0.1151, 0.125, 0.3137], ["As", 0.385, 0.375, 0.3137], ["As", 0.1151, 0.625, 0.3137], ["As", 0.385, 0.875, 0.3137], ["As", 0.6151, 0.125, 0.3137], ["As", 0.885, 0.375, 0.3137], ["As", 0.6151, 0.625, 0.3137], ["As", 0.885, 0.875, 0.3137], ["Ga", 0.0, 0.0, 0.2689], ["In", 0.25, 0.25, 0.2689], ["Ga", 0.0, 0.5, 0.2689], ["In", 0.25, 0.75, 0.2689], ["Ga", 0.5, 0.0, 0.2689], ["In", 0.75, 0.25, 0.2689], ["Ga", 0.5, 0.5, 0.2689], ["In", 0.75, 0.75, 0.2689], ["As", 0.1151, 0.375, 0.224], ["As", 0.385, 0.125, 0.224], ["As", 0.1151, 0.875, 0.224], ["As", 0.385, 0.625, 0.224], ["As", 0.6151, 0.375, 0.224], ["As", 0.885, 0.125, 0.224], ["As", 0.6151, 0.875, 0.224], ["As", 0.885, 0.625, 0.224], ["Ga", 0.0, 0.25, 0.1792], ["In", 0.25, 0.0, 0.1792], ["Ga", 0.0, 0.75, 0.1792], ["In", 0.25, 0.5, 0.1792], ["Ga", 0.5, 0.25, 0.1792], ["In", 0.75, 0.0, 0.1792], ["Ga", 0.5, 0.75, 0.1792], ["In", 0.75, 0.5, 0.1792], ["As", 0.1151, 0.125, 0.1344], ["As", 0.385, 0.375, 0.1344], ["As", 0.1151, 0.625, 0.1344], ["As", 0.385, 0.875, 0.1344], ["As", 0.6151, 0.125, 0.1344], ["As", 0.885, 0.375, 0.1344], ["As", 0.6151, 0.625, 0.1344], ["As", 0.885, 0.875, 0.1344], ["Ga", 0.0023, 0.0005, 0.0923], ["In", 0.2548, 0.2462, 0.0877], ["Ga", 0.0021, 0.4987, 0.0892], ["In", 0.2508, 0.7504, 0.0888], ["Ga", 0.4978, 0.0037, 0.0872], ["In", 0.745, 0.2569, 0.0878], ["Ga", 0.5058, 0.4977, 0.0898], ["In", 0.7506, 0.7494, 0.0889], ["As", 0.1243, 0.3815, 0.0425], ["As", 0.385, 0.1262, 0.0374], ["As", 0.1241, 0.892, 0.045], ["As", 0.3935, 0.626, 0.045], ["As", 0.6201, 0.3904, 0.0394], ["As", 0.8959, 0.1295, 0.0488], ["As", 0.6221, 0.8821, 0.0429], ["As", 0.8857, 0.623, 0.0422], ["Ga", 0.0125, 0.2418, 0.9998], ["In", 0.2169, 0.0379, 0.9915], ["Ga", 0.9947, 0.7769, 0.0066], ["In", 0.2949, 0.4745, 0.0001], ["Ga", 0.4906, 0.2716, 0.9951], ["In", 0.7859, 0.988, 0.0038], ["Ga", 0.5104, 0.7496, 0.001], ["In", 0.7332, 0.5426, 0.9865], ["O", 0.7528, 0.2864, 0.5996], ["Sc", 0.4088, 0.3868, 0.7004], ["O", 0.987, 0.7934, 0.8734], ["O", 0.8019, 0.7454, 0.5098], ["O", 0.5097, 0.4747, 0.5897], ["O", 0.3581, 0.7175, 0.7649], ["O", 0.2362, 0.9568, 0.9357], ["La", 0.9772, 0.6188, 0.6362], ["O", 0.8284, 0.7507, 0.6045], ["La", 0.819, 0.9127, 0.5506], ["O", 0.8344, 0.9999, 0.6254], ["O", 0.0235, 0.4657, 0.6762], ["O", 0.603, 0.7892, 0.563], ["O", 0.3802, 0.8898, 0.5702], ["O", 0.8691, 0.6102, 0.8282], ["Sc", 0.561, 0.5676, 0.9149], ["O", 0.686, 0.7118, 0.7311], ["O", 0.5592, 0.1218, 0.6375], ["O", 0.7942, 0.0946, 0.9545], ["O", 0.2468, 0.7281, 0.8558], ["La", 0.8972, 0.327, 0.7043], ["O", 0.9028, 0.0405, 0.8218], ["O", 0.8926, 0.1045, 0.5201], ["La", 0.1183, 0.3386, 0.6277], ["O", 0.7373, 0.55, 0.6483], ["O", 0.3822, 0.9586, 0.8534], ["La", 0.8628, 0.6634, 0.7598], ["O", 0.5829, 0.8207, 0.8344], ["O", 0.1062, 0.959, 0.6554], ["O", 0.9802, 0.9019, 0.4981], ["O", 0.0493, 0.6882, 0.5648], ["O", 0.6029, 0.77, 0.6472], ["O", 0.6157, 0.0584, 0.876], ["O", 0.9249, 0.9707, 0.7058], ["O", 0.0626, 0.5447, 0.4908], ["La", 0.2504, 0.0803, 0.8807], ["O", 0.0592, 0.7556, 0.7852], ["La", 0.8895, 0.2842, 0.5482], ["La", 0.5425, 0.8737, 0.9055], ["O", 0.2056, 0.186, 0.7639], ["La", 0.0239, 0.5151, 0.9577], ["O", 0.3968, 0.5071, 0.4943], ["O", 0.2345, 0.7285, 0.5027], ["O", 0.3912, 0.2259, 0.8589], ["La", 0.5695, 0.4322, 0.5233], ["La", 0.2384, 0.8318, 0.6177], ["O", 0.3859, 0.2223, 0.6942], ["O", 0.1277, 0.9947, 0.8309], ["La", 0.084, 0.6209, 0.8423], ["O", 0.1487, 0.7193, 0.6711], ["La", 0.5649, 0.2781, 0.8854], ["O", 0.6033, 0.6569, 0.9685], ["La", 0.2672, 0.397, 0.8952], ["O", 0.0084, 0.1792, 0.5982], ["Sc", 0.3979, 0.5508, 0.626], ["O", 0.7048, 0.278, 0.5085], ["La", 0.237, 0.088, 0.6982], ["O", 0.2271, 0.5434, 0.9454], ["Sc", 0.0982, 0.8099, 0.5264], ["O", 0.4275, 0.8308, 0.9642], ["La", 0.2606, 0.8796, 0.795], ["O", 0.0563, 0.7196, 0.9577], ["O", 0.1229, 0.1202, 0.4851], ["O", 0.8826, 0.8571, 0.9777], ["O", 0.3979, 0.8693, 0.4675], ["O", 0.6445, 0.1557, 0.7769], ["O", 0.7167, 0.5259, 0.5643], ["La", 0.0484, 0.174, 0.8037], ["O", 0.493, 0.2506, 0.5466], ["La", 0.2145, 0.5212, 0.5332], ["La", 0.1664, 0.1186, 0.5601], ["O", 0.6717, 0.3734, 0.8326], ["O", 0.1726, 0.9306, 0.7362], ["O", 0.4195, 0.5922, 0.6867], ["La", 0.8046, 0.0571, 0.8867], ["Sc", 0.7601, 0.2641, 0.954], ["O", 0.6741, 0.0464, 0.5698], ["La", 0.418, 0.2611, 0.6116], ["O", 0.8535, 0.6041, 0.9363], ["O", 0.7745, 0.4567, 0.7432], ["Sc", 0.9788, 0.0694, 0.6511], ["O", 0.5934, 0.6143, 0.4764], ["La", 0.5264, 0.9303, 0.6091], ["O", 0.3788, 0.351, 0.9663], ["La", 0.2618, 0.759, 0.9292], ["Sc", 0.6103, 0.144, 0.526], ["Sc", 0.6804, 0.6782, 0.5994], ["O", 0.0349, 0.4841, 0.89], ["O", 0.1389, 0.9266, 0.5658], ["O", 0.8261, 0.8342, 0.798], ["Sc", 0.8974, 0.7659, 0.925], ["O", 0.1659, 0.2546, 0.8497], ["Sc", 0.6926, 0.327, 0.7778], ["La", 0.8065, 0.0456, 0.756], ["O", 0.2076, 0.3361, 0.5623], ["La", 0.4349, 0.7547, 0.5252], ["O", 0.2582, 0.1542, 0.6211], ["O", 0.9813, 0.4546, 0.5841], ["O", 0.6612, 0.6114, 0.8702], ["La", 0.7769, 0.8461, 0.6735], ["O", 0.3833, 0.906, 0.663], ["O", 0.7558, 0.844, 0.8963], ["O", 0.7652, 0.1823, 0.6845], ["La", 0.8973, 0.5847, 0.5329], ["O", 0.4193, 0.9779, 0.7562], ["O", 0.5543, 0.3812, 0.6612], ["Sc", 0.7252, 0.1347, 0.6244], ["O", 0.9112, 0.3387, 0.9725], ["O", 0.4539, 0.4635, 0.8843], ["O", 0.6799, 0.4398, 0.9342], ["La", 0.2443, 0.6115, 0.7217], ["La", 0.5652, 0.1531, 0.7082], ["O", 0.589, 0.2236, 0.9558], ["O", 0.1142, 0.1665, 0.9676], ["O", 0.2615, 0.4919, 0.8324], ["La", 0.4917, 0.827, 0.715], ["La", 0.4145, 0.6306, 0.8343], ["O", 0.7802, 0.254, 0.8953], ["Sc", 0.7366, 0.7509, 0.8443], ["O", 0.6489, 0.9626, 0.7149], ["O", 0.3096, 0.4176, 0.6452], ["O", 0.9268, 0.7326, 0.6955], ["Sc", 0.0593, 0.8547, 0.7024], ["O", 0.5774, 0.0379, 0.4841], ["O", 0.8735, 0.2407, 0.7668], ["O", 0.8811, 0.404, 0.4795], ["O", 0.0494, 0.2001, 0.6825], ["La", 0.6241, 0.5412, 0.7076], ["La", 0.3167, 0.3123, 0.7958], ["Sc", 0.6682, 0.4265, 0.6163], ["O", 0.5387, 0.3639, 0.746], ["O", 0.4476, 0.6986, 0.8981], ["La", 0.8109, 0.4687, 0.8745], ["La", 0.5352, 0.0069, 0.8123], ["O", 0.2916, 0.436, 0.7407], ["Sc", 0.9832, 0.8816, 0.8222], ["O", 0.3173, 0.6436, 0.5857]]}, "structure_after_r2scan": {"lattice_angstrom": [[11.782, 0.0, 0.0], [0.0, 11.782, 0.0], [0.0, 0.0, 32.866]], "sites_fractional": [["Ga", 0.9555, 0.049, 0.4808], ["In", 0.1942, 0.1917, 0.4428], ["Ga", 0.9985, 0.4803, 0.4452], ["In", 0.2615, 0.7856, 0.444], ["Ga", 0.4931, 0.9793, 0.4481], ["In", 0.7718, 0.2944, 0.4456], ["Ga", 0.4765, 0.5423, 0.4469], ["In", 0.728, 0.7158, 0.4525], ["As", 0.1159, 0.363, 0.4016], ["As", 0.3781, 0.1172, 0.4061], ["As", 0.097, 0.8897, 0.4075], ["As", 0.3706, 0.6427, 0.3976], ["As", 0.5976, 0.3869, 0.4072], ["As", 0.8832, 0.1291, 0.4106], ["As", 0.6223, 0.8658, 0.4047], ["As", 0.887, 0.6229, 0.4049], ["Ga", 0.9941, 0.2428, 0.3584], ["In", 0.242, 0.9904, 0.3591], ["Ga", 0.0041, 0.7534, 0.3605], ["In", 0.2478, 0.4966, 0.3576], ["Ga", 0.4972, 0.2512, 0.3608], ["In", 0.7531, 0.0012, 0.3615], ["Ga", 0.5054, 0.7542, 0.3571], ["In", 0.7469, 0.5, 0.3602], ["As", 0.1151, 0.125, 0.3137], ["As", 0.385, 0.375, 0.3137], ["As", 0.1151, 0.625, 0.3137], ["As", 0.385, 0.875, 0.3137], ["As", 0.6151, 0.125, 0.3137], ["As", 0.885, 0.375, 0.3137], ["As", 0.6151, 0.625, 0.3137], ["As", 0.885, 0.875, 0.3137], ["Ga", 0.0, 0.0, 0.2689], ["In", 0.25, 0.25, 0.2689], ["Ga", 0.0, 0.5, 0.2689], ["In", 0.25, 0.75, 0.2689], ["Ga", 0.5, 0.0, 0.2689], ["In", 0.75, 0.25, 0.2689], ["Ga", 0.5, 0.5, 0.2689], ["In", 0.75, 0.75, 0.2689], ["As", 0.1151, 0.375, 0.224], ["As", 0.385, 0.125, 0.224], ["As", 0.1151, 0.875, 0.224], ["As", 0.385, 0.625, 0.224], ["As", 0.6151, 0.375, 0.224], ["As", 0.885, 0.125, 0.224], ["As", 0.6151, 0.875, 0.224], ["As", 0.885, 0.625, 0.224], ["Ga", 0.0, 0.25, 0.1792], ["In", 0.25, 0.0, 0.1792], ["Ga", 0.0, 0.75, 0.1792], ["In", 0.25, 0.5, 0.1792], ["Ga", 0.5, 0.25, 0.1792], ["In", 0.75, 0.0, 0.1792], ["Ga", 0.5, 0.75, 0.1792], ["In", 0.75, 0.5, 0.1792], ["As", 0.1151, 0.125, 0.1344], ["As", 0.385, 0.375, 0.1344], ["As", 0.1151, 0.625, 0.1344], ["As", 0.385, 0.875, 0.1344], ["As", 0.6151, 0.125, 0.1344], ["As", 0.885, 0.375, 0.1344], ["As", 0.6151, 0.625, 0.1344], ["As", 0.885, 0.875, 0.1344], ["Ga", 0.0015, 0.0004, 0.0923], ["In", 0.2539, 0.2461, 0.0876], ["Ga", 0.999, 0.5007, 0.0892], ["In", 0.2483, 0.752, 0.089], ["Ga", 0.4963, 0.003, 0.0868], ["In", 0.7437, 0.2572, 0.0879], ["Ga", 0.5046, 0.4974, 0.0896], ["In", 0.7478, 0.751, 0.0888], ["As", 0.1163, 0.3786, 0.0441], ["As", 0.3813, 0.1236, 0.0374], ["As", 0.119, 0.8897, 0.0448], ["As", 0.388, 0.6237, 0.0461], ["As", 0.6164, 0.3871, 0.039], ["As", 0.8902, 0.1254, 0.0495], ["As", 0.6144, 0.8769, 0.0422], ["As", 0.8793, 0.6209, 0.0426], ["Ga", 0.0024, 0.2398, 0.001], ["In", 0.2091, 0.0368, 0.9921], ["Ga", 0.9876, 0.7742, 0.0066], ["In", 0.2853, 0.4733, 0.0022], ["Ga", 0.4837, 0.2701, 0.9941], ["In", 0.7792, 0.9833, 0.0045], ["Ga", 0.5013, 0.742, 0.9999], ["In", 0.7258, 0.5376, 0.986], ["O", 0.7704, 0.2574, 0.5973], ["Sc", 0.4163, 0.3716, 0.6995], ["O", 0.982, 0.781, 0.8744], ["O", 0.8075, 0.7321, 0.5077], ["O", 0.5514, 0.523, 0.5873], ["O", 0.3503, 0.6965, 0.7668], ["O", 0.2214, 0.9531, 0.9371], ["La", 0.9771, 0.5942, 0.636], ["O", 0.8287, 0.7227, 0.6032], ["La", 0.8092, 0.8942, 0.552], ["O", 0.8358, 0.9805, 0.623], ["O", 0.0353, 0.443, 0.6751], ["O", 0.6121, 0.7789, 0.5612], ["O", 0.3856, 0.8724, 0.5719], ["O", 0.8577, 0.5981, 0.83], ["Sc", 0.5446, 0.5475, 0.9156], ["O", 0.6847, 0.6907, 0.7308], ["O", 0.5559, 0.102, 0.6382], ["O", 0.7854, 0.0907, 0.9559], ["O", 0.2349, 0.712, 0.8561], ["La", 0.8967, 0.3126, 0.7006], ["O", 0.8964, 0.0277, 0.8232], ["O", 0.8419, 0.0952, 0.5169], ["La", 0.1303, 0.319, 0.6268], ["O", 0.7734, 0.4914, 0.6491], ["O", 0.3748, 0.9264, 0.8582], ["La", 0.8592, 0.6483, 0.7601], ["O", 0.5747, 0.8068, 0.8332], ["O", 0.1073, 0.9391, 0.6543], ["O", 0.9776, 0.9075, 0.502], ["O", 0.0573, 0.6789, 0.5654], ["O", 0.6095, 0.7249, 0.6454], ["O", 0.6079, 0.0428, 0.8783], ["O", 0.9213, 0.9516, 0.7025], ["O", 0.0747, 0.5388, 0.4888], ["La", 0.2509, 0.0606, 0.8794], ["O", 0.0522, 0.7426, 0.7871], ["La", 0.9016, 0.2782, 0.5458], ["La", 0.5337, 0.8516, 0.9032], ["O", 0.1858, 0.179, 0.7646], ["La", 0.0133, 0.5098, 0.9595], ["O", 0.4008, 0.5062, 0.4953], ["O", 0.2371, 0.7262, 0.5036], ["O", 0.4118, 0.1749, 0.8424], ["La", 0.5816, 0.4284, 0.5219], ["La", 0.2385, 0.8072, 0.6173], ["O", 0.3843, 0.2071, 0.6956], ["O", 0.1225, 0.9816, 0.8315], ["La", 0.0737, 0.6082, 0.8426], ["O", 0.1438, 0.6988, 0.6709], ["La", 0.5597, 0.2599, 0.8808], ["O", 0.5909, 0.6453, 0.968], ["La", 0.2457, 0.393, 0.898], ["O", 0.0186, 0.1581, 0.5916], ["Sc", 0.4201, 0.5361, 0.6269], ["O", 0.7136, 0.2869, 0.5047], ["La", 0.2267, 0.078, 0.6992], ["O", 0.2157, 0.5392, 0.9477], ["Sc", 0.0972, 0.8018, 0.5262], ["O", 0.417, 0.8223, 0.9636], ["La", 0.2522, 0.8593, 0.7939], ["O", 0.0479, 0.7146, 0.9583], ["O", 0.0895, 0.1384, 0.4896], ["O", 0.8751, 0.8536, 0.9776], ["O", 0.4025, 0.8691, 0.4704], ["O", 0.647, 0.1352, 0.7761], ["O", 0.7515, 0.4879, 0.5609], ["La", 0.0374, 0.1636, 0.8076], ["O", 0.5395, 0.261, 0.5562], ["La", 0.2146, 0.5066, 0.5375], ["La", 0.1813, 0.0995, 0.5588], ["O", 0.6702, 0.3573, 0.8301], ["O", 0.1637, 0.9167, 0.7361], ["O", 0.4299, 0.5735, 0.6887], ["La", 0.7947, 0.0433, 0.8882], ["Sc", 0.748, 0.2589, 0.9537], ["O", 0.6667, 0.0254, 0.5714], ["La", 0.4184, 0.2414, 0.6115], ["O", 0.8442, 0.597, 0.9369], ["O", 0.7859, 0.4445, 0.7441], ["Sc", 0.9827, 0.0492, 0.6459], ["O", 0.5938, 0.6146, 0.475], ["La", 0.5283, 0.906, 0.6122], ["O", 0.3701, 0.3523, 0.9683], ["La", 0.2499, 0.7535, 0.9283], ["Sc", 0.6448, 0.141, 0.527], ["Sc", 0.6746, 0.6541, 0.5942], ["O", 0.0336, 0.469, 0.8925], ["O", 0.1473, 0.9118, 0.5654], ["O", 0.8207, 0.8212, 0.7978], ["Sc", 0.8889, 0.7581, 0.9253], ["O", 0.1737, 0.2391, 0.8536], ["Sc", 0.7013, 0.3087, 0.7751], ["La", 0.8059, 0.0261, 0.7541], ["O", 0.2411, 0.3147, 0.5626], ["La", 0.4374, 0.7371, 0.526], ["O", 0.256, 0.1348, 0.6235], ["O", 0.016, 0.4364, 0.5793], ["O", 0.6446, 0.5985, 0.8711], ["La", 0.7771, 0.8232, 0.6706], ["O", 0.3882, 0.8637, 0.6636], ["O", 0.7493, 0.8302, 0.8953], ["O", 0.7593, 0.1673, 0.6839], ["La", 0.9085, 0.577, 0.531], ["O", 0.4141, 0.9555, 0.7575], ["O", 0.5468, 0.3801, 0.6508], ["Sc", 0.7235, 0.114, 0.624], ["O", 0.8993, 0.3339, 0.9736], ["O", 0.4426, 0.4361, 0.8828], ["O", 0.6724, 0.4303, 0.9348], ["La", 0.2479, 0.5902, 0.7184], ["La", 0.5622, 0.1286, 0.7084], ["O", 0.5753, 0.219, 0.9534], ["O", 0.1103, 0.1699, 0.9701], ["O", 0.2454, 0.477, 0.8332], ["La", 0.494, 0.7989, 0.7183], ["La", 0.4, 0.613, 0.8348], ["O", 0.771, 0.2432, 0.8949], ["Sc", 0.726, 0.7368, 0.8432], ["O", 0.6471, 0.9388, 0.711], ["O", 0.3179, 0.4057, 0.6443], ["O", 0.9235, 0.7121, 0.6951], ["Sc", 0.0562, 0.8373, 0.7006], ["O", 0.5713, 0.0605, 0.4842], ["O", 0.8739, 0.2242, 0.7655], ["O", 0.8916, 0.4017, 0.4757], ["O", 0.0456, 0.1808, 0.678], ["La", 0.6412, 0.5196, 0.7013], ["La", 0.3063, 0.2975, 0.797], ["Sc", 0.6834, 0.4004, 0.6108], ["O", 0.5604, 0.3441, 0.7371], ["O", 0.4306, 0.674, 0.9001], ["La", 0.7965, 0.4579, 0.875], ["La", 0.5189, 0.0071, 0.8141], ["O", 0.3037, 0.4194, 0.7414], ["Sc", 0.9764, 0.8686, 0.8233], ["O", 0.3234, 0.6229, 0.5878]]}, "definitions": "The barrier for holes is the channel's valence edge less the insulator's, and that for electrons is the insulator's conduction edge less the channel's. By our own rule, the glass's valence edge passes over one filled level for every 20 anions, which in oxides usually puts it 0.2 to 0.7 eV under the highest, and with nitrogen can put it further. Its conduction edge passes over up to as many empty levels that are spread over fewer than ten atoms.", "run_times": ["r²SCAN and HSE06 on the channel's crystal in our DFT code (8 atoms): 279 s on 16 vCPUs (AMD EPYC).", "melt, quench and vibrations of the glass with PET-MAD, 6 runs (100 atoms): 1,691 to 1,967 s each on 4 vCPUs (AMD EPYC).", "r²SCAN relaxation of the glass in our DFT code, 6 runs (100 atoms): 163 to 811 s each on 16 vCPUs (AMD EPYC, Intel Xeon).", "levels of the glass in our DFT code, once with HSE06 and twice with dielectric-dependent PBE0, 6 runs (100 atoms): 260 to 1,423 s each on 16 vCPUs (AMD EPYC, Intel Xeon).", "melt and quench of the insulator on the channel with PET-MAD, 10 runs (225 atoms): 645 to 1,132 s each on 16 vCPUs (AMD EPYC, Intel Xeon).", "r²SCAN relaxation of the stack in our DFT code, 10 runs (225 atoms): 244 to 1,208 s each on 16 vCPUs (AMD EPYC, Intel Xeon)."]}